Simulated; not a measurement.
{"formula": "V", "space_group": "Im-3m", "property": "relaxed structure and ground state", "method": {"name": "rVV10", "program": "VASP 6.6.1", "in_general": "The crystal is relaxed with density functional theory in VASP, a plane-wave PAW code, using rVV10, a nonlocal van der Waals functional, with spin. DFT starts from a learned potential's guess (PET-MAD or PET-OMat) where that lies near the starting structure, and from the starting structure too where the guess goes far. A few collinear magnetic orders are tried wherever a moment survives, and the relaxation keeps the starting symmetry unless such an order lowers it. All this is at 0 K, for perfectly ordered crystals, without zero-point energy, spin–orbit coupling or a Hubbard U. VASP gives the energies, forces and stresses, and our own optimiser moves the atoms and the cell, with the stress corrected for the finite cutoff."}, "values": {"volume_Å3_per_atom": 13.6, "density_g_per_cm3": 6.22, "formation_energy_eV_per_atom": 0.0, "band_gap_eV": 0.0, "magnetic_order": "none"}, "structure": {"cell": {"a": 3.008}, "sites": [["V", "2a", 0, 0, 0]], "relaxed_in": "rVV10", "starting_structure": "a measured one from the Crystallography Open Database", "before_relaxation": {"space_group": "Im-3m", "cell": {"a": 3.026}, "sites": [["V", "2a", 0, 0, 0]]}}, "measured": ["Measured at 300 K: a = 3.026 Å (Evans et al., Inorganic Chemistry, 2009; COD 4302557). The relaxed volume is 1.8% smaller."], "notes_on_the_results": {"notes": ["Relaxed V: space group Im-3m, 1 atom in the primitive cell, 13.60 Å³ per atom, 6.22 g/cm³", "Neighbours: V has 14 V (8 at 2.60 and 6 at 3.01 Å).", "Formation energy: 0.000 eV per atom, from bcc V (space group Im-3m).", "Magnetism: no moments. No lower state came from starting with parallel or opposed spins.", "Band gap (rVV10): none, so it is a metal. The density of states at the Fermi level, averaged over about 0.1 eV, is 1.83 per eV per atom."]}, "run_times": {"this_calculation": ["VASP, rVV10 single point, 7 runs (light settings): from 8 s (1 atom, 15×15×15 k-mesh) to 27 s (2 atoms, 2,048 k-points, spin-polarised) on 16 vCPUs, summing to 1.8 min.", "The learned potential PET-OMat, finite-difference Hessian to precondition DFT's relaxation, 2 runs (1 atom): 10 s each on 4 vCPUs (AMD EPYC).", "VASP, rVV10 relaxation, 2 runs (1 atom): 18 s (15×15×15 k-mesh, 2 steps) and 35 s (20×20×20 k-mesh, 3 steps) on 16 vCPUs.", "VASP, rVV10 single point with band energies (1 atom, 15×15×15 k-mesh, bands at 256 k-points): 16 s on 16 vCPUs (Intel Xeon).", "Together these used 48 vCPU-minutes."]}}